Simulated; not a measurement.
{"formula": "CuNiF4", "space_group": "Cmmm", "property": "Bader charges", "method": {"name": "r²SCAN+U (U = 3 eV on Cu and 2.4 eV on Ni), with Bader's analysis of the density", "program": "our DFT code", "known_error": "In our tests on over 100 crystals, our DFT code's and VASP's mean charges of an element differed by 0.01 e in the median, and by about 0.3 e at most, in perchlorates, where our DFT code's match a calculation with all the electrons."}, "notes": ["A Bader charge is not an oxidation state: in a salt it's usually smaller, and in an alloy it also counts how the atoms share the space.", "Our own script averages the atoms' charges, and gives any maximum of the density on a bond between two like atoms of a non-metal or metalloid to those atoms.", "The remaining notes are on the crystal's structure and ground state.", "In our tests on five chlorides and bromides, the gap in r²SCAN with a U was up to 1.5 eV too narrow. We have tested no fluoride, whose gap may be several eV too narrow.", "r²SCAN+U can choose the wrong magnetic order, or give one to a crystal that really has none.", "Where Cu is beyond divalent, the gap and the moments can be false: r²SCAN with a U gave both to LaCuO₃, whose films are paramagnetic metals (Wang et al., arXiv:2504.07369, 2025)."], "structure": {"cell": {"a": 6.387, "b": 6.599, "c": 3.166}, "sites": [["Cu", "2a", 0, 0, 0], ["Ni", "2c", 0.5, 0, 0.5], ["F", "4g", 0.2984, 0, 0], ["F", "4j", 0, 0.2027, 0.5]], "relaxed_in": "r²SCAN+U (U = 3 eV on Cu and 2.4 eV on Ni)", "starting_structure": "a calculated one from the Open Quantum Materials Database"}, "values": {"mean_charges_e": {"Cu": 1.47, "Ni": 1.52, "F": -0.75}, "mean_basin_volumes_Å3": {"Cu": 8.7, "Ni": 8.9, "F": 12.3}}, "ground_state": {"method": "r²SCAN+U", "program": "our DFT code", "energy_above_hull_meV_per_atom": 18, "magnetic_order": "ferrimagnetic"}, "notes_on_the_results": {"notes": ["The remaining notes are on the crystal's structure and ground state.", "Another structure of this formula, one built by analogy with a form of LiCoF₄, in space group P2_1/c, lies 17 meV per atom below the crystal."]}, "run_times": {"this_property": ["Our DFT code, r²SCAN+U single point with Bader charges (6 atoms, 512 k-points, spin-polarised): 19 s on 4 vCPUs (AMD EPYC)."]}}